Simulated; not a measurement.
{"formula": "Sn", "space_group": "Fd-3m", "property": "the optical frequencies, with the atoms that move in each", "method": {"name": "lattice dynamics at Γ, starting from the crystal as relaxed in r²SCANh", "program": "our DFT code", "run_in": "r²SCANh", "as_run": ["Our DFT code calculated the vibrations at Γ from displacements in r²SCANh, for the relaxed crystal. No second code here has checked a metal's vibrations in a hybrid."], "in_general": "The harmonic frequencies at the zone centre of the primitive cell are calculated in the ground state's own method and magnetic order, for a metal or an insulator. They leave out the longitudinal shift, anharmonicity and the rest of the zone, so they can't show that a crystal is stable. Against 15 or more crystals' measurements, r²SCAN's and HSE06's highest frequency was typically 2 or 3% off, more if soft. Our DFT code gives the force constants, or VASP the forces on displaced atoms, from which our own scripts take them. The scripts impose the crystal's symmetry and the acoustic sum rule, and find the modes."}, "notes": ["Our DFT code calculated the vibrations at Γ from displacements in r²SCANh, for the relaxed crystal. No second code here has checked a metal's vibrations in a hybrid."], "structure": {"origin_choice": 2, "cell": {"a": 6.542}, "sites": [["Sn", "8a", 0.125, 0.125, 0.125]], "relaxed_in": "r²SCANh", "starting_structure": "a measured one from the Crystallography Open Database"}, "values": {"lowest_optical_vibration_at_Γ_in_cm⁻¹": 195, "highest_vibration_at_Γ_without_the_longitudinal_shift_in_cm⁻¹": 195}, "notes_on_the_results": {"notes": ["Optical vibrations at Γ in cm⁻¹: 195 (×3).", "The root mean square of all the frequencies at Γ, with the three acoustic ones as zero, is 138 cm⁻¹."]}, "run_times": {"this_calculation": ["Our DFT code, r²SCANh finite-difference Γ-point phonons with their ground state (2 atoms, 14×14×14 k-mesh): 1.8 min on 32 vCPUs (Intel Xeon).", "Our DFT code, r²SCAN single point with band energies, 4 runs (2 atoms, 9×9×9 k-mesh): from 2 s (bands at 11 k-points) to 7 s (bands at 332 k-points) on 4 vCPUs (Intel Xeon), summing to 17 s.", "Together these used 58 vCPU-minutes."]}}